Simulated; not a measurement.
{"formula": "CuInTeS", "space_group": "Cc", "property": "lattice thermal conductivity", "of": {"temperature_K": 600}, "method": {"name": "the phonons' Boltzmann equation with three-phonon, four-phonon and isotope scattering, and wave-like tunnelling between branches, on forces from r²SCAN+rVV10", "program": "The DFT code, phono3py 4.13 and FourPhonon 1.3, with our own scripts for the force constants", "known_error": "In our tests near 300 K, some in PBEsol, crystals that were too anharmonic for this method or had imaginary modes came out at 0.3 to 4 times the measured value."}, "notes": ["Te and S are ordered here on sites with like surroundings, over which a real sample may mix them at random. The conductivity is the ordered model's. Scattering by disorder is left out, so the disordered alloy's may be several times lower, above all where it mixes unlike masses.", "Wavevectors q are in the reciprocal axes of the conventional cell.", "The values leave out spin–orbit coupling.", "The remaining notes are on the crystal's structure and ground state.", "r²SCAN+rVV10 puts Cu's and Ag's filled d levels too high, so such a compound's gap is typically 0.6 to 1.1 eV too narrow, and can close."], "caution": "Some of these results are doubtful; see the notes after them.", "values": {"conductivity_W_per_m_K": null}, "structure": {"cell": {"a": 8.259, "b": 8.261, "c": 7.165, "beta": 125.06}, "sites": [["Cu", "4a", 0, 0.0969, 0], ["In", "4a", 0.0433, 0.3608, 0.5004], ["Te", "4a", 0.379, 0.1437, 0.2488], ["S", "4a", 0.4136, 0.3882, 0.7514]], "relaxed_in": "r²SCAN+rVV10", "starting_structure": "a calculated one from the Open Quantum Materials Database"}, "ground_state": {"method": "r²SCAN+rVV10", "program": "dft", "energy_above_hull_meV_per_atom": 23, "magnetic_order": "none"}, "notes_on_the_results": {"notes": ["The conductivity isn't settled, since in displacements as large as thermal motion's at 600 K the cubic forces are 32.4% of the harmonic ones, and we trust force constants of the lattice at rest only up to 30%. Its phonons' widths are on average 4.9% of their frequencies. The fitted force constants give no imaginary phonon.", "The solution itself came to 2.59 W/(m K), as a mean over directions. That and the figures below may be far off, and count as no values. In our tests, crystals that were too anharmonic mostly came out at 0.4 to 0.9 times their measured conductivities, but CuI at 4 times. The force constants were fitted to the forces in 178 randomly displaced supercells, with Born charges found by perturbation theory with r²SCAN.", "By direction, the solution came to 2.55 W/(m K) along a, 2.32 along b and 2.71 along c, and its principal values are 2.32, 2.54 and 2.91. The lowest lies along b.", "The heat capacity is 1.63 MJ/(m³ K). In displacements as large as classical thermal motion's, the cubic forces are 32% of the harmonic ones. The strongest bonds set that figure, which says little of a loosely held atom. Over all the modes, most of which carry little heat, the phonons' widths are on average 4.9% of their frequencies, and would be 1.8% without four-phonon scattering. Four-phonon collisions make 27% of the scattering of those that carry the heat.", "Half of the heat is carried by phonons below 30 cm⁻¹, and nine tenths below 60, in a spectrum that reaches 314 and whose widest gap runs from 181 to 265. Half is carried by free paths of over 56 nm, in modes that hold 0.52% of the heat capacity. Half is carried by phonons that are faster than 1.9 km/s, and half by those that live longer than 24 ps. These medians follow whichever modes still carry the heat, so more scattering can raise them.", "By frequency, 27% of the heat is carried below 20 cm⁻¹, and from there, in steps of 10 cm⁻¹, the shares are 23, 21, 15, 5, 3, 1 and 1%, with 4% above 90. By branch, counted from the lowest at each wavevector, the first 6 carry 34, 29, 23, 2, 2 and 2%, and the other 18 together 7%.", "These are the 8 modes with the largest shares of the heat on this mesh of 1,458 wavevectors, each with its number of equivalent wavevectors, its frequency, speed and lifetime, and their joint share: branch 3 at q = (1/9, 1/9, 0), ×4, 29 cm⁻¹, 4.0 km/s, 47 ps, 2.7%; branch 3 at q = (0, 1/9, 0), ×2, 18 cm⁻¹, 4.0 km/s, 78 ps, 2.2%; branch 1 at q = (1/9, 1/9, 0), ×4, 13 cm⁻¹, 2.4 km/s, 100 ps, 2.1%; branch 2 at q = (1/9, 0, −1/9), ×2, 10 cm⁻¹, 1.9 km/s, 220 ps, 1.9%; branch 3 at q = (1/9, 1/9, −1/9), ×4, 29 cm⁻¹, 3.9 km/s, 34 ps, 1.9%; branch 3 at q = (1/9, 0, −1/9), ×2, 24 cm⁻¹, 4.3 km/s, 45 ps, 1.9%; branch 1 at q = (1/9, 1/9, −1/9), ×4, 13 cm⁻¹, 2.4 km/s, 89 ps, 1.8%; branch 1 at q = (1/9, 0, −1/9), ×2, 10 cm⁻¹, 1.9 km/s, 210 ps, 1.8%. The modes nearest Γ also stand for the longer waves that the mesh misses, so their shares, and those of the lowest frequencies, depend on the mesh. The four-phonon rates are sampled at random, so the lifetime and share of a mode that is scattered mostly that way can be far off.", "It would be 42% higher without four-phonon scattering, the same with one isotope of each element, and 1% lower by relaxation times, which treat every collision as resisting the flow. Tunnelling between modes gives 4% of it, or 0.11 W/(m K), which is left out of the shares of the heat above. Our own correction for the longest sound waves, which phono3py's mesh samples poorly, gives 13% of the conductivity. In grains of 100 nm, whose walls scatter every phonon, it is 1.57 W/(m K), or 61% as much. Of the heat in those grains, tunnelling aside, half is carried below 39 cm⁻¹ and nine tenths below 75, and the lowest three branches carry 78%. With the bulk crystal's tunnelling, the conductivity within such a grain is 1.52 W/(m K) along a, 1.45 along b and 1.57 along c. Tunnelling isn't calculated again for the mean values without four-phonon scattering, with one isotope of each element and in grains, but is held at 0.11 W/(m K).", "By the fitted force constants, the lowest optical mode at Γ is 59 cm⁻¹, moving the atoms mostly along b, with 36% of its kinetic energy on In, 36% on Te and 25% on Cu; and the lowest mode of the waves that double the cell, at q = (1, 0, 1/2), is 41 cm⁻¹, with 44% of its kinetic energy on In, 41% on Te and 11% on Cu.", "At 600 K its phonons are strongly damped. Heat then also shifts their frequencies, which is left out, and can change the value by a third or more.", "A separate calculation of its harmonic spectrum, by frozen waves, found no imaginary mode at its own wavevectors."]}, "run_times": {"this_property": ["Drawing of randomly displaced supercells: 2 s on 4 vCPUs (AMD EPYC).", "r²SCAN+rVV10 single point, 182 runs: from 17 s (24 atoms, 32 k-points) to 79 s (40 atoms, 60 k-points) on 16 vCPUs (AMD EPYC), summing to 84 min.", "r²SCAN DFPT permittivity and Born charges with their ground state (8 atoms, 200 k-points, further k-points of its own for the field's response): 1.7 min on 16 vCPUs (AMD EPYC).", "phono3py and FourPhonon, phonon Boltzmann transport with three-phonon scattering and randomly sampled four-phonon processes, after a fit of force constants to given forces (8 atoms, 1,458 three-phonon q-points): 4.9 min on 16 vCPUs (AMD EPYC).", "Together these used 24 vCPU-hours."]}}